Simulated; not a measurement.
{"material": "amorphous In₆₂Zn₂₅Si₁₃ oxide", "nominal_atomic_percent": {"In": 25.41, "O": 59.02, "Si": 5.33, "Zn": 10.25}, "how_its_cells_were_made": "The learned potential PET-MAD-S 1.6 cooled 6 melts of about 101 atoms (starting temperature 3000 to 3600 K) at 66 to 220 K/ps, with its pressure corrected to DFT's, to 45% of their starting temperature, and then to 300 K in a few ps. VASP, in r²SCAN+rVV10 without spin, then relaxed each glass's atoms and volume at 0 K. Springs kept the hot anions from pairing. So fast a quench leaves more disorder than a real glass has, and the composition may really crystallise or unmix.", "cell": "Number 3 of 6. One cell's values scatter about the glass's.", "atoms_in_the_cell": {"In": 26, "O": 60, "Si": 5, "Zn": 11}, "structure": {"method": "A learned potential's quench, last relaxed in r²SCAN+rVV10 by our DFT code.", "cubic_cell_side_angstrom": 11.106, "positions_angstrom": {"In": [[1.76, 5.39, 6.93], [2.28, 7.12, 9.8], [4.56, 1.61, 3.43], [10.36, 6.4, 8.64], [7.68, 2.06, 2.4], [4.96, 0.08, 6.6], [10.95, 1.47, 9.94], [5.65, 10.99, 0.55], [10.83, 9.47, 9.59], [10.55, 3.12, 1.77], [7.22, 8.55, 7.33], [10.7, 5.71, 4.61], [8.01, 3.05, 10.43], [4.78, 5.11, 10.96], [0.59, 9.22, 6.13], [3.03, 9.92, 3.63], [9.5, 10.96, 1.17], [7.69, 8.31, 10.61], [7.82, 5.83, 2.2], [8.45, 8.77, 4.14], [2.01, 3.6, 4.04], [9.67, 3.27, 7.48], [6.72, 3.03, 5.52], [2.5, 6.53, 2.57], [1.69, 4.19, 10.74], [7.38, 5.41, 8.4]], "O": [[8.89, 9.99, 10.38], [3.41, 0.53, 10.3], [4.56, 6.74, 9.66], [8.49, 10.43, 7.48], [4.1, 0.1, 1.92], [6.3, 1.28, 10.19], [10.74, 5.25, 6.73], [6.45, 4.34, 9.91], [7.05, 7.64, 3.15], [2.11, 2.88, 6.07], [4.61, 3.01, 5.33], [10.72, 8.22, 4.51], [6.45, 9.4, 9.13], [3.7, 8.15, 2.75], [1.09, 9.94, 2.9], [8.84, 5.73, 3.96], [9.22, 4.6, 9.13], [1.11, 2.32, 0.37], [0.55, 7.31, 2.3], [3.65, 4.86, 3.17], [2.8, 7.15, 7.6], [6.62, 1.64, 4.05], [7.42, 0.18, 1.58], [2.59, 2.08, 2.85], [9.48, 1.91, 0.31], [4.13, 1.86, 7.65], [6.21, 6.46, 7.03], [6.29, 4.79, 4.07], [6.8, 1.09, 6.65], [5.64, 5.73, 1.7], [5.54, 9.21, 6.23], [8.33, 7.68, 5.86], [2.85, 9.11, 10.12], [8.26, 3.85, 1.5], [0.41, 2.55, 8.27], [0.17, 10.83, 11.1], [8.35, 7.27, 8.83], [5.85, 8.86, 0.52], [1.24, 5.4, 9.03], [1.69, 5.69, 4.75], [10.99, 8.34, 7.83], [1.28, 10.91, 8.66], [11.1, 3.79, 3.68], [2.42, 8.83, 5.33], [0.06, 4.82, 0.78], [3.64, 3.5, 10.44], [9.71, 9.2, 2.39], [8.54, 10.7, 4.88], [0.17, 7.55, 10.31], [2.76, 5.96, 0.5], [3.93, 0.23, 4.83], [8.86, 1.81, 8.9], [5.41, 3.14, 2.14], [0.48, 0.12, 5.7], [7.88, 4.25, 6.64], [3.65, 4.49, 7.35], [8.63, 6.86, 0.62], [9.23, 1.73, 6.04], [9.75, 1.36, 2.8], [3.73, 10.2, 8.0]], "Si": [[8.26, 0.4, 6.28], [3.66, 3.03, 6.64], [2.77, 10.53, 9.27], [5.22, 4.59, 2.85], [0.07, 8.72, 2.99]], "Zn": [[4.57, 2.06, 9.59], [10.3, 0.83, 4.5], [5.48, 7.99, 2.23], [7.72, 0.14, 9.17], [7.35, 6.09, 5.29], [4.52, 6.19, 7.76], [2.57, 1.2, 1.04], [10.55, 6.61, 0.75], [1.09, 1.3, 7.01], [3.76, 8.57, 6.63], [4.83, 8.67, 9.86]]}}, "density": {"method": "The volume that VASP's r²SCAN+rVV10 gave after the learned potential's quench.", "known_error": "It was 4% from the measured density (root mean square) in 45 oxide glasses and dense films.", "g_per_cm3": 5.83}, "thermal_conductivity": {"method": "Calculated by the harmonic theory of Allen and Feldman, in r²SCAN+rVV10 without spin, by our plane-wave PAW DFT code. That relaxed the cell's atoms again at its volume, to 0.003 eV/Å, and found its force constants by perturbation theory, at 500 eV and Γ. They were interpolated to 4×4×4 wavevectors, with the long-ranged forces of the Born charges. A mode's diffusivity sums its couplings to the others by the heat flux, and we gave that sum's delta function a Gaussian's standard deviation of 0.98 meV, which is four spacings of the lower half of the modes. The modes have Bose–Einstein statistics, and the structure is frozen at every temperature. Anharmonicity, the long free paths of sound waves, any electrons' heat and a film's interfaces are left out.", "known_error": "It usually reads low, and it failed its check on films. For about 55 bulk oxide glasses at room temperature, it gave a median 0.8 of the measured value, and 0.65 to 1.1 for eight in ten. About a quarter of those were measured as diffusivities, which we multiplied by our own heat capacities. For 19 oxide and nitride films the median was 0.8 too, but that range was 0.5 to 1.6, and it predicted the changes between one laboratory's films no better than assuming none. In–Zn and In–Ga–Zn oxides read 0.45 to 0.75, and no oxide of Hf or Zr could be checked. Other temperatures are nearly unchecked, and the cold values can be much lower still, as Si₃N₄'s was at 100 K.", "at_300_k_w_per_m_k": 0.669, "along_x_y_and_z_at_300_k_w_per_m_k": [0.683, 0.699, 0.624], "by_temperature_w_per_m_k": {"100 K": 0.413, "150 K": 0.521, "200 K": 0.591, "250 K": 0.637, "300 K": 0.669, "400 K": 0.707, "500 K": 0.727, "600 K": 0.739}}, "dielectric_response": {"method": "Perturbation theory in r²SCAN+rVV10 by our DFT code, on a shifted 2×2×2 mesh, with the ions' part from the harmonic modes at Γ. One soft mode can dominate that part in a cell.", "known_error": "These weren't themselves checked against measurements. In 356 oxide cells both constants were a median 2% above those of a method in VASP, whose static constant erred by about 25% against measured oxides. That one was 1.6 to 1.8 times too high for five of nine films with much La or Zr, and only 0.4 to 0.6 of the four highest measured constants, those of Nb₂O₅, SrTa₂O₆, LaLuO₃ and a bismuth borate.", "electronic_dielectric_constant": 4.01, "static_dielectric_constant": 14.6, "mean_born_charges_e": {"In": 3.15, "O": -2.02, "Si": 3.17, "Zn": 2.13}}, "notes_on_the_results": {"remarks": ["1 of the 6 melts showed Bragg peaks at first, and ended amorphous only when cooled again, faster."]}, "run_times": ["r²SCAN+rVV10 relaxation, perturbation theory with a field and Allen–Feldman sums in our DFT code (102 atoms): 676 s on 16 vCPUs (AMD EPYC)."]}